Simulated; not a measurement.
{"formula": "YHfF7", "space_group": "P2_1", "property": "effective masses", "method": {"name": "r²SCAN without spin–orbit coupling or phonons, as the bare bands' conductivity masses, averaged over each edge's carriers at 300 K", "program": "The DFT code and BoltzTraP2 26.3.1", "known_error": "We have no test on bands as narrow as its holes', whose masses depend strongly on the functional, and whose real carriers often hop as small polarons, while in our tests the electrons' masses of 12 semiconductors were 8% off HSE06's."}, "notes": ["A carrier's mass is the harmonic mean over directions.", "The distance to the next band is the least at one k-point, among the states within 0.1 eV of the edge.", "A density-of-states mass gives the effective density of states at 300 K, and can lie under the conductivity mass where a band isn't parabolic.", "Values are capped at 50 mₑ. A heavier mass is only rough, and the interpolation's noise can make it far too light.", "Coordinates of k are in the reciprocal axes of the conventional cell.", "The remaining notes are on the crystal's structure and ground state.", "The gap of a halide in r²SCAN is typically 25 to 35% too narrow, by our tests."], "values": {"electron_mass_mₑ": 2.2, "electron_masses_by_direction_mₑ": {"along b": 1.4, "along a": 1.5, "normal to the ab plane": 38}, "electron_density_of_states_mass_mₑ": 3.0, "effective_density_of_conduction_states_at_300_K_per_cm3": 1.3e+20, "conduction_bottom_at": "Γ", "distance_to_the_next_conduction_band_eV": 0.04, "hole_mass_mₑ": 20, "hole_masses_by_direction_mₑ": {"along b": 7.2, "at 10° from [10−1]": "over 50", "at 8° from [101]": "over 50"}, "hole_density_of_states_mass_mₑ": 17, "effective_density_of_valence_states_at_300_K_per_cm3": 1.7e+21, "valence_top_at": "zone-boundary point k = (0.5, 0, −0.5)", "distance_to_the_next_valence_band_eV": 0.0}, "structure": {"cell": {"a": 6.021, "b": 5.748, "c": 8.196, "beta": 103.04}, "sites": [["Y", "2a", 0.153, 0, 0.1872], ["Hf", "2a", 0.3154, 0.9922, 0.7256], ["F", "2a", 0.04, 0.2955, 0.0186], ["F", "2a", 0.0686, 0.2299, 0.7086], ["F", "2a", 0.0999, 0.7222, 0.7089], ["F", "2a", 0.2662, -0.0019, 0.4767], ["F", "2a", 0.3629, 0.9898, 0.9748], ["F", "2a", 0.4395, 0.2535, 0.2655], ["F", "2a", 0.4337, 0.729, 0.2546]], "relaxed_in": "r²SCAN", "starting_structure": "a calculated one from the Materials Project"}, "ground_state": {"method": "r²SCAN", "program": "dft", "energy_above_hull_meV_per_atom": 14, "magnetic_order": "none"}, "notes_on_the_results": {"notes": ["Holes, whose edge lies at the zone-boundary point k = (0.5, 0, −0.5): 7.22 mₑ along b, 120 at 10° from [10−1] and 610 at 8° from [101], with a harmonic mean of 20.2. Their density-of-states mass, with all bands and valleys, is 16.7 mₑ. At the edge's own wavevector, the next band lies 0.15 eV lower. Among the states within 0.1 eV of the edge, that vertical distance falls to zero."]}, "run_times": {"this_property": ["r²SCAN single point with band energies, 5 runs (18 atoms, 36 k-points): from 11 s (bands at 63 k-points) to 36 s (bands at 276 k-points) on 16 vCPUs (AMD EPYC), summing to 2.2 min.", "r²SCAN single point with band energies (18 atoms, 36 k-points, bands at 1 k-point): 15 s on 4 vCPUs (AMD EPYC).", "BoltzTraP2, band interpolation and Boltzmann transport (18 atoms, 10 bands, 446 irreducible k-points): 7 s on 4 vCPUs (Intel Xeon).", "Together these used 37 vCPU-minutes."]}}